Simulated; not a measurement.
{"formula": "CuBe2GaSe4", "space_group": "I-42m", "property": "Pockels effect", "method": {"name": "r²SCAN perturbation theory for χ⁽²⁾, the Raman tensors, the Born charges and the vibrations at Γ, in a clamped cell at 0 K and at low optical frequency", "program": "The DFT code, with our own scripts for combining those by Veithen, Gonze and Ghosez's formula", "known_error": "In our tests on ten bulk crystals with gaps over 1.5 eV in r²SCAN, a main entry was typically 16% from the measured one and 0.6 to 1.3 times it, but three or four times off against films of AlN and GaN, and other entries were rougher."}, "notes": ["r is in Voigt's notation, with x, y and z along a, b and c. Symmetry gives the entries that aren't listed, and all change sign in the inverted crystal.", "Each largest value is over all polarisations of the light and directions of the field. The field's sense, which isn't given, is the one that makes r positive, and its parts' signs follow that.", "A field E changes the refractive index n by −n³rE/2.", "Copper's filled 3d levels lie too high in r²SCAN, which often makes the gap far too narrow, so the electrons' response may be several times too large.", "The remaining notes are on the crystal's structure and ground state.", "r²SCAN puts Cu's and Ag's filled d levels too high, so such a compound's gap is typically 0.6 to 1.1 eV too narrow, and can close."], "values": {"largest_r_pm_per_V": 0.85, "largest_n3r_pm_per_V": 15.7, "largest_n3r_over_the_permittivity_along_the_field_pm_per_V": 1.7, "of_the_largest_r": {"light_polarised": "at θ = 58° from z and φ = 45° from x", "field": "at θ = 49° from z and φ = 45° from x", "electrons_part_pm_per_V": 0.74, "ions_part_pm_per_V": 0.11, "clamped_permittivity_along_the_field": 9.24, "vibrations_that_give_most": [{"frequency_cm-1": 205, "part_pm_per_V": 0.38, "kinetic_energy": "43% on Se, 42% on Cu and 16% on Ga"}, {"frequency_cm-1": 271, "part_pm_per_V": -0.25, "kinetic_energy": "56% on Se and 43% on Ga"}, {"frequency_cm-1": 125, "part_pm_per_V": 0.24, "kinetic_energy": "56% on Se and 35% on Ga"}]}, "r_pm_per_V": {"r63": -0.78, "r41": -0.71}, "electrons_parts_pm_per_V": {"r63": -0.65, "r41": -0.64}, "ions_parts_pm_per_V": {"r63": -0.13, "r41": -0.07}, "refractive_indices_for_light_polarised": {"across c": 2.634, "along c": 2.649}}, "structure": {"cell": {"a": 5.37, "c": 10.769}, "sites": [["Cu", "2a", 0, 0, 0], ["Be", "4d", 0, 0.5, 0.25], ["Ga", "2b", 0, 0, 0.5], ["Se", "8i", 0.248, 0.248, 0.1355]], "relaxed_in": "r²SCAN", "starting_structure": "a calculated one, made by putting other elements into a structure from the Materials Project or the Crystallography Open Database and relaxing it with the learned potential PET-OMat"}, "ground_state": {"method": "r²SCAN", "program": "dft", "energy_above_hull_meV_per_atom": 26, "magnetic_order": "none"}, "notes_on_the_results": {"notes": ["The electrons' response keeps r²SCAN's own gap, which is about 2.1 eV on its k-mesh, though a mesh can miss the band edges. The cell is clamped, as above its acoustic resonances, so the part that a piezoelectric strain adds is left out.", "The product n³r is largest for about the same light and field as r.", "The ratio of n³r to the clamped permittivity along the field is largest for about the same light and field as r."]}, "run_times": {"this_property": ["r²SCAN DFPT Raman tensors and χ⁽²⁾ with their ground state (8 atoms, 5×5×5 k-mesh, 6×6×6 k-mesh for the density and further k-points of its own for the field's response): 98 s on 16 vCPUs (AMD EPYC).", "r²SCAN DFPT Γ-point phonons, permittivity and Born charges with their ground state (8 atoms, 5×5×5 k-mesh, further k-points of its own for the field's response): 40 s on 16 vCPUs (AMD EPYC).", "Together these used 37 vCPU-minutes."]}}